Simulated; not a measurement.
{"formula": "LiGdPdSn", "space_group": "F-43m", "property": "Mössbauer parameters", "of": {"nucleus": "155Gd"}, "method": {"name": "r²SCAN", "program": "dft", "known_error": "In our tests its isomer shifts missed 17 measured ones by 0.02 mm/s on average, of a range of 0.7."}, "notes": ["The parameters are for atoms at rest. Velocities are for the γ ray of 86.5 keV. The coupling is eQVzz, for the ground level's tabulated quadrupole moment Q of +1270 mb (Stone, IAEA, INDC(NDS)-0833, 2021).", "The isomer shift is against a source in SmPd₃, from the density at the nucleus by a straight line that is fitted to the measured shifts of 17 sites. Thirteen of those sites are in closely related silicides, and none is in an oxide. In our tests on three metals, Vzz was 0.4 to 1.6 times the measured one.", "Spin–orbit coupling is left out, which can move the gradients at and beside Gd and Sn. In our tests it moved some heavy elements' by next to nothing, and Bi's in Bi₂Se₃ by over half.", "The gradients are those of the magnetic state, whose order, uneven filling of the orbitals or slight distortion can give a site a gradient or an asymmetry that the structure's symmetry forbids.", "The remaining notes are on the crystal's structure and ground state.", "In an intermetallic compound, boride, carbide or silicide of a transition metal, the gap in r²SCAN can be too wide as well as too narrow.", "r²SCAN can choose the wrong magnetic order, or give one to a crystal that really has none."], "structure": {"cell": {"a": 6.755}, "sites": [["Li", "4a", 0, 0, 0], ["Gd", "4c", 0.25, 0.25, 0.25], ["Pd", "4b", 0.5, 0.5, 0.5], ["Sn", "4d", 0.75, 0.75, 0.75]], "relaxed_in": "r²SCAN", "starting_structure": "a calculated one from the Open Quantum Materials Database"}, "values": {"sites": {"Gd": {"isomer_shift_mm_per_s": 0.38, "quadrupole_coupling_mm_per_s": -0.07, "Vzz_1e21_V_per_m2": -0.166, "asymmetry": 0, "Vzz_axis": "along ⟨111⟩ (along its bonds to Li and Pd)"}}}, "ground_state": {"method": "r²SCAN", "program": "dft", "energy_above_hull_meV_per_atom": 0, "magnetic_order": "antiferromagnetic"}, "notes_on_the_results": {"notes": ["No hyperfine field is given, since in our tests at Eu and Gd its contact part was 3 to 8 times the whole measured field.", "The structure's symmetry would allow no gradient at Gd, but the magnetic order, or a distortion too slight to be shown, breaks that symmetry."]}, "run_times": {"this_property": ["r²SCAN single point with electric field gradients (8 atoms, 1,372 k-points, spin-polarised): 36 s on 16 vCPUs (AMD EPYC)."]}}